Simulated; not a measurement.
{"formula": "C18H14N4O6Zn", "space_group": "P-1", "property": "electric field gradients and quadrupole couplings", "method": {"name": "r²SCAN+rVV10", "program": "dft", "known_error": "In our tests on 74 crystals, 83 quadrupole couplings of various elements lay typically 10% from the measured ones, and within 25% four times in five, though small ones can be far off."}, "notes": ["The gradients are for atoms at rest. Vzz is the tensor's principal value of largest size. A coupling is the size of eQVzz/h, for the isotope's tabulated quadrupole moment Q (Stone, IAEA, INDC(NDS)-0833, 2021). A site's number counts its element's sites in the structure's order.", "Our tests had no ²H, and no ¹⁴N in a molecule. Where water or a CH₃, NH₃ or NH₄ group turns, a measured coupling is an average, and can be far smaller."], "caution": "Some of these results are doubtful; see the notes after them.", "structure": {"cell": {"a": 7.155, "b": 7.724, "c": 8.299, "alpha": 64.26, "beta": 74.46, "gamma": 83.91}, "sites": [["Zn", "1a", 0, 0, 0], ["C", "2i", 0.1062, 0.1379, 0.581], ["C", "2i", 0.1712, 0.3664, 0.8608], ["C", "2i", 0.1712, 0.3439, 0.6944], ["C", "2i", 0.1786, 0.2711, 0.3988], ["C", "2i", 0.2437, 0.4881, 0.5163], ["C", "2i", 0.2469, 0.5429, 0.8345], ["C", "2i", 0.2453, 0.4469, 0.3666], ["C", "2i", 0.3154, 0.6842, 0.6616], ["C", "2i", 0.3156, 0.6639, 0.4999], ["O", "2i", 0.1074, 0.2325, 0.0182], ["O", "2i", 0.2835, 0.8644, 0.0035], ["O", "2i", 0.4556, 0.9526, 0.3145], ["N", "2i", 0.1016, 0.1746, 0.7234], ["N", "2i", 0.3851, 0.8016, 0.3281], ["H", "2i", 0.051, -0.0022, 0.6144], ["H", "2i", 0.1812, 0.2364, 0.2848], ["H", "2i", 0.247, 0.5642, 0.9551], ["H", "2i", 0.301, 0.5523, 0.2267], ["H", "2i", 0.3297, 0.8445, 0.1122], ["H", "2i", 0.3745, 0.817, 0.6433], ["H", "2i", 0.3895, 0.9307, 0.8928]], "relaxed_in": "r²SCAN+rVV10", "starting_structure": "a measured one from the Crystallography Open Database"}, "values": {"sites": {"Zn": {"Vzz_1e21_V_per_m2": -6.25, "asymmetry": 0.45, "isotope": "67Zn", "quadrupole_coupling_size_MHz": 18.4, "highest_NQR_line_MHz": 5.34}, "C1": {"Vzz_1e21_V_per_m2": 2.99, "asymmetry": 0.72}, "C2": {"Vzz_1e21_V_per_m2": 3.83, "asymmetry": 0.58}, "C3": {"Vzz_1e21_V_per_m2": -1.97, "asymmetry": 0.83}, "C4": {"Vzz_1e21_V_per_m2": 3.33, "asymmetry": 0.15}, "C5": {"Vzz_1e21_V_per_m2": 2.93, "asymmetry": 0.11}, "C6": {"Vzz_1e21_V_per_m2": 2.57, "asymmetry": 0.31}, "C7": {"Vzz_1e21_V_per_m2": 3.75, "asymmetry": 0.2}, "C8": {"Vzz_1e21_V_per_m2": 4.04, "asymmetry": 0.21}, "C9": {"Vzz_1e21_V_per_m2": -1.13, "asymmetry": 0.47}, "O1": {"Vzz_1e21_V_per_m2": -12.9, "asymmetry": 0.5, "isotope": "17O", "quadrupole_coupling_size_MHz": 7.95, "highest_NQR_line_MHz": 2.28}, "O2": {"Vzz_1e21_V_per_m2": -12.4, "asymmetry": 0.75, "isotope": "17O", "quadrupole_coupling_size_MHz": 7.65, "highest_NQR_line_MHz": 2.11}, "O3": {"Vzz_1e21_V_per_m2": -21.7, "asymmetry": 0.59, "isotope": "17O", "quadrupole_coupling_size_MHz": 13.4, "highest_NQR_line_MHz": 3.8}, "N1": {"Vzz_1e21_V_per_m2": -6.89, "asymmetry": 0.13, "Vzz_axis": "at 58° to its shortest bond (to C)", "isotope": "14N", "quadrupole_coupling_size_MHz": 3.41, "highest_NQR_line_MHz": 2.66}, "N2": {"Vzz_1e21_V_per_m2": -11.8, "asymmetry": 0.24, "Vzz_axis": "at 70° to its shortest bond (to O)", "isotope": "14N", "quadrupole_coupling_size_MHz": 5.84, "highest_NQR_line_MHz": 4.72}, "H1": {"Vzz_1e21_V_per_m2": 2.82, "asymmetry": 0.07, "isotope": "2H", "quadrupole_coupling_size_MHz": 0.195, "highest_NQR_line_MHz": 0.15}, "H2": {"Vzz_1e21_V_per_m2": 2.73, "asymmetry": 0.08, "isotope": "2H", "quadrupole_coupling_size_MHz": 0.188, "highest_NQR_line_MHz": 0.145}, "H3": {"Vzz_1e21_V_per_m2": 2.87, "asymmetry": 0.05, "isotope": "2H", "quadrupole_coupling_size_MHz": 0.198, "highest_NQR_line_MHz": 0.151}, "H4": {"Vzz_1e21_V_per_m2": 2.8, "asymmetry": 0.05, "isotope": "2H", "quadrupole_coupling_size_MHz": 0.193, "highest_NQR_line_MHz": 0.148}, "H5": {"Vzz_1e21_V_per_m2": 3.15, "asymmetry": 0.12, "isotope": "2H", "quadrupole_coupling_size_MHz": 0.218, "highest_NQR_line_MHz": 0.17}, "H6": {"Vzz_1e21_V_per_m2": 2.75, "asymmetry": 0.01, "isotope": "2H", "quadrupole_coupling_size_MHz": 0.19, "highest_NQR_line_MHz": 0.143}, "H7": {"Vzz_1e21_V_per_m2": 2.99, "asymmetry": 0.13, "isotope": "2H", "quadrupole_coupling_size_MHz": 0.207, "highest_NQR_line_MHz": 0.162}}}, "ground_state": {"method": "r²SCAN+rVV10", "program": "dft", "energy_above_hull_meV_per_atom": 294, "magnetic_order": "none"}, "notes_on_the_results": {"notes": ["By Löwdin's projections, N1's p orbital along the axis of Vzz holds 1.59 electrons, and the two across it 1.20 each on average; N2's p orbital along the axis of Vzz holds 1.52 electrons, and the two across it 1.01 each on average. These counts move charge from anions to cations, so they compare only between sites with like neighbours, and to about 0.03 electron. In our tests such counts followed large changes of a gradient, but not always those of about 10%.", "Where the asymmetry is near 1, Vzz's sign and axis say little.", "The remaining notes are on the crystal's structure and ground state.", "Its volume ends 6% smaller than in the measured structure from which it began. The calculation leaves out thermal and zero-point expansion.", "In our tests on crystals of molecules, so narrow a gap in r²SCAN+rVV10 was typically 25 to 40% narrower than HSE06's, which may itself be too narrow."]}, "run_times": {"this_property": ["r²SCAN+rVV10 single point with electric field gradients (43 atoms, 112 k-points): 18 s on 16 vCPUs (AMD EPYC).", "r²SCAN+rVV10 single point (43 atoms, 112 k-points): 38 s on 16 vCPUs (AMD EPYC).", "Together these used 15 vCPU-minutes."]}}